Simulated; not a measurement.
{"series": "The residual resistivity of Al3Sc (L12) with B between the sites", "what_changes": "their number", "about": "These values are gathered from the members' own records, and the series may have further members that aren't given here. A pair of members is compared in the methods that have both. The methods disagree on it if two put it in opposite orders, each by more than any stated margin, and it's otherwise too close to tell if one is within that margin. Signs are counted likewise. A percentage is null where the mean size is within the margin. Agreement between methods doesn't show that they're right.", "quantities": [{"quantity": "the residual resistivity, in µΩ·cm", "methods_and_checks": ["The Kubo–Greenwood formula on plane-wave DFT in VASP, with our own extrapolation from an added scattering rate η to none, in three random supercells of about 200 sites, with their atoms at rest after relaxations by a learned potential and then PBEsol. That potential alone chose the place between the sites. The cells' scatter leaves a value unsure by several per cent or more, in all the methods alike, so close members' order is unsure. We didn't calculate whether a crystal would hold so much disorder. We compared about 680 of our results with about 3 defects for each 100 sites, in PBEsol, with the dilute limit by another method and program, which they needn't match exactly. In hosts with ample carriers, about 530 defects with no spin gave a median of 0.99 times that limit, with four fifths between 0.78 and 1.22 times, and all between 0.3 and 2.5. Another 70 weak scatterers, whose limit is under 5 µΩ·cm, gave 0.8 to 2.3 times, and 34 that were run with spin 0.2 to 1.9. In semimetals and other hosts with few carriers, 46 gave 0.1 to 3.3 times. That leaves out the cases that we call unresolved and ten whose guests lay in another place, and no larger amount was compared. The functionals share these errors, so their spread is no bound on them. This method narrowly passed its lab check on crystals. r²SCAN (or PBEsol, for three with moments) was off by a factor of 1.32 on average, where our limit for passing is 1.35, against the measured residual resistivities of 21 crystals with 2 to 26% of vacancies or solutes. It gave 0.6 to 1.3 times the measured value, but 3.5 times for one nitride whose perfect crystal is unstable. It put in the right order all ten pairs that differ only in amount, and whose measured values differ by over 20%. None had interstitials or exchanged atoms, and none was of NiAl, TiN, Ru, Mo, Rh or Ir."], "members": [{"member": "2.9 for each 100 of all its sites", "r²SCAN": 25.4, "PBEsol": 25.8, "LDA": 25.9}, {"member": "5.8 for each 100 of all its sites", "r²SCAN": 49.3, "PBEsol": 48.5, "LDA": 48.5}, {"member": "12.0 for each 100 of all its sites", "r²SCAN": 85.8, "PBEsol": 82.5, "LDA": 81.8}], "agreement": {"margin": 2.0, "all methods": {"on_each_member's_sign": {"agree": 3, "disagree": 0}, "on_each_pair's_order": {"agree": 3, "disagree": 0}}, "PBEsol against r²SCAN": {"on_each_member's_sign": {"agree": 3, "disagree": 0}, "on_each_pair's_order": {"agree": 3, "disagree": 0}, "mean_difference": -1.23, "mean_absolute_difference_as_percent_of_the_mean_size": 2.8, "mean_absolute_difference_in_changes_between_members_as_percent_of_their_mean_size": 6.1}, "LDA against r²SCAN": {"on_each_member's_sign": {"agree": 3, "disagree": 0}, "on_each_pair's_order": {"agree": 3, "disagree": 0}, "mean_difference": -1.43, "mean_absolute_difference_as_percent_of_the_mean_size": 3.3, "mean_absolute_difference_in_changes_between_members_as_percent_of_their_mean_size": 7.5}}}]}